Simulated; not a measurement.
{"material": "Sn(100) on Si₂N₂O(110) (sinoite structure)", "family": "metal films on covalent crystals", "design": {"metal": "Sn(100)", "substrate": "Si2N2O(110)"}, "interface": "Sn(100) on Si₂N₂O(110) (sinoite structure)", "metal_structure": "β-tin", "model": "A clean film on a clean face, at 0 K. It is strained to a common cell with at least six of its atoms to a layer, and never to a smaller one or a multiple of that, even where the two lattices match, so it usually meets the face at many different sites. The work of adhesion is the work to part them, or twice the metal's surface energy if that is less. The contact angle follows from it by the Young–Dupré equation.", "method": "r²SCAN+rVV10 with PAW at 450 eV, in the DFT code. The learned potential PET-MAD searched for the face's reconstruction and the film's placing, and DFT relaxed the lowest that it found, with the ceramic's lower half held and the film's outer layers rigid. There is no dipole correction. Each material's crystal and surface energy, and an insulator's band edges, were calculated once beforehand, and aren't among this design's timed runs.", "check_against_measurements": {"summary": "This method failed its check. The work of adhesion was compared with published wetting, mostly read at second hand. Nearly all is of liquid drops, whose works were divided by 0.78, the median ratio of the liquids' measured tensions to the calculated surface energies. On 27 pairs, changes were 0.65 J/m² off, where 0.45 was allowed and predicting none gives 0.61, and the values were 0.7 J/m² too high on average, perhaps because the measured faces were oxidised. Changes of metal on one crystal were 0.44 off, against 0.70, and changes of crystal 0.92, against 0.36. The angle was not scored, and the height and the barrier are unchecked. Only six of the listed crystals were compared, and no film of Sb, Bi or a compound.", "properties": {}}, "known_limit": "The work to part is the strained film's, while the metal's surface energy is the unstrained one. The contact angle, the cap on the work of adhesion and any interface energy therefore mix the two, and may be biased where the strain changes the film's area by over 5%, as it does in this cell. The size of that bias wasn't calculated.", "caution": "Some of these results are doubtful; see the notes after them.", "work_of_adhesion_J_per_m2": 1.06, "work_to_part_J_per_m2": 1.06, "work_to_part_before_sides_relax_J_per_m2": 2.17, "work_to_part_by_PET_MAD_J_per_m2": 0.82, "given_back_as_sides_relax_J_per_m2": {"film": 0.45, "ceramic": 0.67}, "contact_angle_degrees": 39, "metal_surface_energy_J_per_m2": 0.59, "ceramic_surface_energy_mean_of_both_faces_J_per_m2": 2.17, "first_layer_above_highest_ceramic_atom_angstrom": 2.3, "first_layer_to_nearest_ceramic_atom": {"Sn–N": {"least_angstrom": 2.14, "mean_angstrom": 3.11, "film_atoms": 10, "film_atoms_near_the_least": 4, "near_means_within_angstrom": 0.35}, "Sn–Si": {"least_angstrom": 2.57, "mean_angstrom": 3.37, "film_atoms": 10, "film_atoms_near_the_least": 4, "near_means_within_angstrom": 0.35}, "Sn–O": {"least_angstrom": 3.23, "mean_angstrom": 3.7, "film_atoms": 10, "film_atoms_near_the_least": 4, "near_means_within_angstrom": 0.35}}, "in_the_top_angstrom_of_a_cell_of_the_bare_face": "1 N, 1 Si and 1 O", "area_angstrom2": 101.0, "film_principal_strains": [0.0691, 0.0208], "angle_as_laid_between_film_shortest_in_plane_bond_and_face_shortest_repeat_degrees": 4.7, "k_mesh": [4, 2, 1], "electron_barrier_with_HSE06_edges_eV": 4.08, "ceramic_HSE06_gap_on_its_mesh_eV": 6.68, "barrier_range_over_the_middle_atoms_eV": 0.35, "barrier_definition": "The bulk's HSE06 conduction edge, lined up on the electrostatic potential at the slab's middle atoms, less the slab's r²SCAN+rVV10 Fermi level. The range is the span of those atoms' line-ups. That span is between single sites of a thin, relaxed slab, and isn't the mean's error. In 173 test designs the innermost atoms alone moved the mean by at most about 0.25 eV.", "bulk_HSE06_and_r2SCAN_edges_seconds_on_16_CPUs": 11, "crystals": ["Si₂N₂O is indexed in Cmc21, with a = 8.867 Å, b = 5.481 Å, c = 4.845 Å, as DFT relaxed it. It started from the Crystallography Open Database's entry 2000185, which PET-MAD relaxed first."], "structure_relaxed_by_PET_MAD": {"cell_angstrom": [[4.845, 5.212, 0.0], [-9.69, 10.424, 0.0], [0.0, 0.0, 30.012]], "elements": ["N", "N", "N", "N", "Si", "Si", "Si", "Si", "O", "O", "O", "O", "N", "N", "N", "N", "Si", "Si", "Si", "Si", "Si", "Si", "Si", "Si", "N", "N", "N", "N", "O", "O", "O", "O", "Si", "Si", "Si", "Si", "N", "N", "N", "N", "N", "N", "N", "N", "Si", "Si", "Si", "Si", "O", "O", "O", "O", "N", "N", "N", "N", "Si", "Si", "Si", "Si", "Si", "Si", "Si", "Si", "N", "N", "N", "N", "O", "O", "O", "O", "Si", "Si", "Si", "Si", "N", "N", "N", "N", "Sn", "Sn", "Sn", "Sn", "Sn", "Sn", "Sn", "Sn", "Sn", "Sn", "Sn", "Sn", "Sn", "Sn", "Sn", "Sn", "Sn", "Sn", "Sn", "Sn", "Sn", "Sn", "Sn", "Sn", "Sn", "Sn", "Sn", "Sn", "Sn", "Sn", "Sn", "Sn", "Sn", "Sn", "Sn", "Sn", "Sn", "Sn", "Sn", "Sn"], "positions_angstrom": [[-4.111, 8.707, 5.5], [-4.111, 13.919, 5.5], [0.734, 3.495, 5.5], [0.734, 8.707, 5.5], [-2.609, 9.068, 5.913], [-7.454, 9.068, 5.913], [2.236, 3.856, 5.913], [-2.609, 3.856, 5.913], [-2.027, 5.338, 6.029], [-2.027, 10.55, 6.029], [-6.872, 10.55, 6.029], [2.818, 5.338, 6.029], [-1.66, 7.904, 6.653], [-6.505, 7.904, 6.653], [-6.505, 13.117, 6.653], [-1.66, 2.692, 6.653], [0.035, 8.137, 6.9], [-4.81, 8.137, 6.9], [-4.81, 13.349, 6.9], [0.035, 2.925, 6.9], [-2.415, 6.454, 7.186], [-2.415, 11.666, 7.186], [-7.26, 11.666, 7.186], [2.43, 6.454, 7.186], [-4.095, 6.64, 7.472], [-4.095, 11.852, 7.472], [0.75, 1.427, 7.472], [0.75, 6.64, 7.472], [-4.623, 9.217, 8.137], [-4.623, 14.43, 8.137], [0.222, 4.005, 8.137], [0.222, 9.217, 8.137], [-0.002, 5.551, 8.589], [-4.847, 5.551, 8.589], [-4.847, 10.763, 8.589], [-0.002, 0.339, 8.589], [-1.678, 5.931, 8.65], [-1.678, 11.143, 8.65], [-6.523, 11.143, 8.65], [3.167, 5.931, 8.65], [-4.094, 5.69, 10.141], [-4.099, 10.986, 10.124], [-8.936, 10.981, 10.107], [0.734, 5.728, 10.16], [-2.419, 6.066, 10.208], [-2.417, 11.323, 10.192], [-7.266, 11.353, 10.202], [2.412, 6.124, 10.202], [-2.188, 7.611, 10.645], [-6.958, 7.619, 10.695], [-7.007, 12.847, 10.8], [-2.226, 2.439, 10.713], [-1.684, 10.199, 11.277], [-6.523, 10.233, 11.274], [3.191, 5.045, 11.303], [-1.671, 4.997, 11.363], [0.007, 5.255, 11.666], [-0.012, 10.422, 11.612], [-4.858, 10.454, 11.574], [-4.811, 15.647, 11.564], [-2.46, 8.739, 11.786], [-7.229, 8.762, 11.827], [2.485, 3.594, 11.93], [-2.414, 3.516, 11.935], [-4.144, 8.976, 12.048], [-4.069, 14.178, 12.055], [0.803, 3.831, 12.253], [0.743, 9.001, 12.24], [-4.608, 6.369, 12.73], [-4.599, 11.566, 12.743], [0.41, 1.139, 12.676], [0.28, 6.413, 12.813], [-0.125, 7.933, 13.291], [-4.896, 7.908, 13.19], [-4.797, 13.115, 13.208], [0.056, 2.627, 13.232], [-1.784, 8.224, 13.254], [-6.531, 8.284, 13.316], [-6.4, 13.626, 13.391], [-1.61, 2.939, 13.331], [5.193, 10.59, 16.107], [5.041, 14.03, 15.814], [-2.451, 10.679, 16.366], [-2.933, 13.373, 15.067], [5.776, 7.521, 15.749], [2.781, 7.338, 15.29], [2.314, 10.776, 16.176], [1.804, 13.35, 14.976], [-1.681, 15.824, 16.345], [-1.69, 19.866, 15.308], [3.763, 5.068, 18.71], [3.013, 8.067, 18.681], [1.999, 11.886, 18.808], [0.801, 14.676, 18.676], [-0.038, 17.8, 18.657], [5.636, 9.741, 18.861], [4.832, 13.024, 18.647], [-0.83, 10.91, 18.853], [-2.148, 13.924, 18.796], [-3.339, 17.032, 18.673], [5.348, 10.942, 21.578], [4.379, 14.069, 21.578], [-1.435, 11.984, 21.578], [-2.404, 15.111, 21.578], [6.317, 7.814, 21.578], [3.168, 7.554, 21.578], [2.199, 10.681, 21.578], [1.23, 13.808, 21.578], [0.261, 16.936, 21.578], [-0.708, 20.063, 21.578], [3.895, 5.208, 24.512], [2.926, 8.336, 24.512], [1.957, 11.463, 24.512], [0.988, 14.59, 24.512], [0.019, 17.718, 24.512], [5.591, 10.16, 24.512], [4.622, 13.287, 24.512], [-1.192, 11.202, 24.512], [-2.161, 14.33, 24.512], [-3.13, 17.457, 24.512]]}, "structure_relaxed_by_DFT": {"cell_angstrom": [[4.845, 5.212, 0.0], [-9.69, 10.424, 0.0], [0.0, 0.0, 30.012]], "elements": ["N", "N", "N", "N", "Si", "Si", "Si", "Si", "O", "O", "O", "O", "N", "N", "N", "N", "Si", "Si", "Si", "Si", "Si", "Si", "Si", "Si", "N", "N", "N", "N", "O", "O", "O", "O", "Si", "Si", "Si", "Si", "N", "N", "N", "N", "N", "N", "N", "N", "Si", "Si", "Si", "Si", "O", "O", "O", "O", "N", "N", "N", "N", "Si", "Si", "Si", "Si", "Si", "Si", "Si", "Si", "N", "N", "N", "N", "O", "O", "O", "O", "Si", "Si", "Si", "Si", "N", "N", "N", "N", "Sn", "Sn", "Sn", "Sn", "Sn", "Sn", "Sn", "Sn", "Sn", "Sn", "Sn", "Sn", "Sn", "Sn", "Sn", "Sn", "Sn", "Sn", "Sn", "Sn", "Sn", "Sn", "Sn", "Sn", "Sn", "Sn", "Sn", "Sn", "Sn", "Sn", "Sn", "Sn", "Sn", "Sn", "Sn", "Sn", "Sn", "Sn", "Sn", "Sn"], "positions_angstrom": [[-4.111, 8.707, 5.5], [-4.111, 13.919, 5.5], [0.734, 3.495, 5.5], [0.734, 8.707, 5.5], [-2.609, 9.068, 5.913], [-7.454, 9.068, 5.913], [2.236, 3.856, 5.913], [-2.609, 3.856, 5.913], [-2.027, 5.338, 6.029], [-2.027, 10.55, 6.029], [-6.872, 10.55, 6.029], [2.818, 5.338, 6.029], [-1.66, 7.904, 6.653], [-6.505, 7.904, 6.653], [-6.505, 13.117, 6.653], [-1.66, 2.692, 6.653], [0.035, 8.137, 6.9], [-4.81, 8.137, 6.9], [-4.81, 13.349, 6.9], [0.035, 2.925, 6.9], [-2.415, 6.454, 7.186], [-2.415, 11.666, 7.186], [-7.26, 11.666, 7.186], [2.43, 6.454, 7.186], [-4.095, 6.64, 7.472], [-4.095, 11.852, 7.472], [0.75, 1.427, 7.472], [0.75, 6.64, 7.472], [-4.623, 9.217, 8.137], [-4.623, 14.43, 8.137], [0.222, 4.005, 8.137], [0.222, 9.217, 8.137], [-0.002, 5.551, 8.589], [-4.847, 5.551, 8.589], [-4.847, 10.763, 8.589], [-0.002, 0.339, 8.589], [-1.678, 5.931, 8.65], [-1.678, 11.143, 8.65], [-6.523, 11.143, 8.65], [3.167, 5.931, 8.65], [-4.097, 5.698, 10.14], [-4.101, 10.994, 10.123], [-8.939, 10.988, 10.108], [0.733, 5.731, 10.159], [-2.422, 6.075, 10.208], [-2.419, 11.333, 10.192], [-7.268, 11.363, 10.199], [2.411, 6.136, 10.201], [-2.176, 7.624, 10.617], [-6.941, 7.632, 10.674], [-6.996, 12.862, 10.771], [-2.214, 2.454, 10.696], [-1.692, 10.208, 11.28], [-6.527, 10.246, 11.274], [3.185, 5.055, 11.305], [-1.676, 5.006, 11.367], [0.006, 5.251, 11.662], [-0.016, 10.423, 11.61], [-4.858, 10.456, 11.572], [-4.814, 15.643, 11.56], [-2.469, 8.74, 11.764], [-7.233, 8.767, 11.807], [2.478, 3.596, 11.908], [-2.42, 3.519, 11.926], [-4.155, 8.966, 12.026], [-4.077, 14.166, 12.029], [0.794, 3.814, 12.235], [0.732, 8.988, 12.214], [-4.612, 6.359, 12.74], [-4.582, 11.554, 12.749], [0.413, 1.115, 12.693], [0.291, 6.4, 12.812], [-0.136, 7.923, 13.268], [-4.9, 7.905, 13.184], [-4.794, 13.108, 13.194], [0.046, 2.612, 13.225], [-1.8, 8.199, 13.23], [-6.539, 8.286, 13.299], [-6.404, 13.612, 13.364], [-1.621, 2.922, 13.327], [5.182, 10.496, 15.978], [5.088, 13.998, 15.756], [-2.309, 10.637, 16.197], [-2.928, 13.34, 15.058], [5.761, 7.465, 15.738], [2.766, 7.271, 15.296], [2.314, 10.772, 16.151], [1.786, 13.33, 14.963], [-1.675, 15.853, 16.191], [-1.667, 19.802, 15.306], [3.762, 5.148, 18.655], [3.017, 8.173, 18.607], [1.956, 11.927, 18.766], [0.855, 14.852, 18.616], [-0.11, 17.86, 18.57], [5.668, 9.833, 18.769], [4.848, 12.991, 18.553], [-0.898, 10.831, 18.803], [-2.108, 13.915, 18.702], [-3.217, 16.953, 18.661], [5.347, 10.961, 21.519], [4.378, 14.089, 21.519], [-1.436, 12.004, 21.519], [-2.405, 15.131, 21.519], [6.316, 7.834, 21.519], [3.167, 7.574, 21.519], [2.198, 10.701, 21.519], [1.229, 13.828, 21.519], [0.26, 16.955, 21.519], [-0.709, 20.083, 21.519], [3.893, 5.228, 24.452], [2.924, 8.355, 24.452], [1.955, 11.483, 24.452], [0.986, 14.61, 24.452], [0.017, 17.737, 24.452], [5.589, 10.18, 24.452], [4.62, 13.307, 24.452], [-1.194, 11.222, 24.452], [-2.163, 14.349, 24.452], [-3.132, 17.477, 24.452]]}, "notes_on_the_results": {"warnings": ["The first layer's atoms have moved sideways against one another by 0.9 Å in rms, so that layer has turned or rearranged under the rest of the film, and the results are for that structure. In PET-MAD this placing takes 0.82 J/m² to part, against a median of 0.77 for all 16.", "The first layer has been pulled out of shape. For 1 of its 10 Sn, the nearest atom of the film's other layers is 4.06 Å away, against 3.05 Å as it was laid. Parting the film just behind that layer wasn't calculated.", "Relaxed from where they part, the two sides would give 1.17 J/m². The work to part is less, since a side lies lower when it's relaxed as it was first made."]}, "run_times": ["search of a film's placings with PET-MAD (120 atoms): 148 s on 16 vCPUs (AMD EPYC).", "r²SCAN+rVV10 relaxation of a slab, 5 runs (40 to 120 atoms): 45 to 528 s each on 16 vCPUs (AMD EPYC, Intel Xeon).", "r²SCAN+rVV10 levels of a slab (120 atoms): 60 s on 16 vCPUs (AMD EPYC)."]}